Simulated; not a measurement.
{"formula": "Mg4PdAg2Au", "space_group": "R-3m", "property": "plasma frequency and Fermi velocity", "method": {"name": "r²SCAN", "program": "The DFT code and BoltzTraP2 26.3.1", "known_error": "In our tests on 28 metals, its plasma frequencies missed the measured ones by 13% in the median and were mostly too high, most of all in the magnets Fe and FeSn, at 1.7 and 2.6 times the measured."}, "notes": ["BoltzTraP2 interpolated the bands from 2891 irreducible k-points. The sums over the Fermi surface are at 300 K, without spin–orbit coupling. The plasma frequency is Drude's, unscreened. All electrons are taken to have one mean free path λ, which isn't calculated. Correlations that make electrons heavier are left out."], "values": {"plasma_frequency_eV": 7.16, "rms_fermi_velocity_1e5_m_per_s": 11.0, "resistivity_times_mean_free_path_1e-16_ohm_m2": 11.1, "lowest_plasma_frequency_eV": 6.27, "highest_plasma_frequency_eV": 7.57, "resistivity_times_mean_free_path_along_best_axis_1e-16_ohm_m2": 10.2, "resistivity_times_mean_free_path_along_worst_axis_1e-16_ohm_m2": 13.7}, "structure": {"cell": {"a": 4.6, "c": 22.6}, "sites": [["Mg", "6c", 0, 0, 0.1242], ["Mg", "6c", 0, 0, 0.3743], ["Pd", "3a", 0, 0, 0], ["Ag", "6c", 0, 0, 0.2522], ["Au", "3b", 0, 0, 0.5]], "relaxed_in": "r²SCAN", "starting_structure": "a calculated one from the Alexandria database"}, "ground_state": {"method": "r²SCAN", "program": "dft", "energy_above_hull_meV_per_atom": 0, "magnetic_order": "none"}, "notes_on_the_results": {"notes": ["The plasma frequency is 7.57 eV in the ab plane and 6.27 along c, with a root mean square of 7.16. On their own k-mesh, these sums have 0.28 states per eV and atom at the Fermi level.", "The resistivity times λ is 10.2 × 10⁻¹⁶ Ω m² in the ab plane and 13.7 along c, with a harmonic mean of 11.1."]}, "run_times": {"this_property": ["r²SCAN single point with band energies, 2 runs (8 atoms, 392 k-points): 18 s (bands at 58 k-points) and 20 s (bands at 144 k-points) on 4 vCPUs (AMD EPYC).", "r²SCAN single point with band energies, 8 runs (8 atoms, 392 k-points): from 11 s (bands at 320 k-points) to 33 s (bands at 1,446 k-points) on 16 vCPUs (AMD EPYC), summing to 2.4 min.", "BoltzTraP2, band interpolation and Boltzmann transport, 5 runs (8 atoms, 5 bands): from 11 s (396 irreducible k-points) to 57 s (2,891 irreducible k-points) on 4 vCPUs (Intel Xeon), summing to 1.8 min.", "Together these used 48 vCPU-minutes."]}}